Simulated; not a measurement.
{"formula": "Ca2Rh5B2Bi", "space_group": "P4/mbm", "property": "relaxed structure and formation energy", "method": {"name": "r²SCAN", "program": "our DFT code", "known_error": "On alloys and other crystals with few anions or none in our tests, it missed measured formation enthalpies by 0.05 eV per atom and volumes by 1.5% on average. Its competing phases and elements may have used any of our builds. Put on one zero, their energies agreed within 0.13 meV per atom in nine of ten, but about one magnetic run in fifty ended in another state."}, "notes": ["A learned potential took the relaxation's first steps, and DFT finished it. No distortion of lower symmetry was looked for, except any that an order of spins or orbitals brings, so the crystal may be unstable against one.", "The values with spin–orbit coupling rest on a further run, with no atom moved. All the others leave it out. In our tests on six compounds, our DFT code and VASP differed by 0.01 eV per atom on average in the coupling's effect on the formation energy.", "The hull is built from a list of measured and predicted phases of these elements, in the same method. Most of those were relaxed by a learned potential and then loosely by DFT, which in a few left the potential's cell as it was.", "In our tests the cohesive energies of 22 transition metals missed by 0.4 eV per atom on average, and a compound carries its elements' errors in proportion.", "Without spin–orbit coupling, which lowers free atoms of Tl, Pb, Bi and Po, the cohesive energy is too high.", "The states at the Fermi level are averaged over about 0.1 eV.", "A label such as Rh1 counts that element's sites, in the structure's order.", "Our list of phases has no other structure of this formula, so none was compared."], "structure": {"cell": {"a": 9.767, "c": 3.171}, "sites": [["Ca", "4g", 0.1763, 0.6763, 0], ["Rh", "2c", 0, 0.5, 0.5], ["Rh", "8j", 0.0707, 0.2319, 0.5], ["B", "4g", 0.3803, 0.8803, 0], ["Bi", "2a", 0, 0, 0]], "relaxed_in": "r²SCAN", "before_relaxation": {"source": "a calculated one from the Alexandria database", "space_group": "P4/mbm", "cell": {"a": 9.898, "c": 3.164}, "sites": [["Ca", "4g", 0.1766, 0.6766, 0], ["Rh", "2c", 0, 0.5, 0.5], ["Rh", "8j", 0.0705, 0.2321, 0.5], ["B", "4g", 0.3815, 0.8815, 0], ["Bi", "2a", 0, 0, 0]]}}, "values": {"formation_energy_eV_per_atom": -0.564, "energy_above_hull_meV_per_atom": 51, "cohesive_energy_eV_per_atom": 5.17, "band_gap_eV": 0.0, "states_at_fermi_level_per_eV_per_atom": 0.41, "unenhanced_sommerfeld_coefficient_mJ_per_K2_per_mol_of_atoms": 0.98, "density_g_per_cm3": 9.06, "volume_Å3_per_atom": 15.12, "magnetic_order": "none", "formation_energy_with_spin_orbit_eV_per_atom": -0.544, "band_gap_with_spin_orbit_eV": 0.0, "states_at_fermi_level_with_spin_orbit_per_eV_per_atom": 0.41, "dimensions_of_bonding": 3, "is_polar": false, "nearest_neighbours_Å": {"Rh–B": 2.2, "Ca–B": 2.82, "Rh–Bi": 2.85}, "neighbours": {"Ca": "3 B (1 at 2.82 and 2 at 2.94 Å), 10 Rh (2 at 2.91, 4 at 2.99 and 4 at 3.02 Å) and 2 Ca at 3.17 Å", "Rh1": "4 B at 2.29 Å, 4 Rh at 2.71 Å and 4 Ca at 2.91 Å", "Rh2": "2 B at 2.20 Å (92° apart), 2 Rh at 2.71 and 2.73 Å, 2 Bi at 2.85 Å and 4 Ca (2 at 2.99 and 2 at 3.02 Å)", "B": "6 Rh (4 at 2.20 and 2 at 2.29 Å) and 3 Ca (1 at 2.82 and 2 at 2.94 Å)", "Bi": "8 Rh at 2.85 Å and 2 Bi at 3.17 Å"}, "shortest_distances_of_other_pairs_Å": {"Ca–Bi": 3.6}, "lowest_mixture_of_other_formulas": [{"formula": "CaRh3B2", "space_group": "P6/mmm", "share_of_atoms": 0.6, "formation_energy_eV_per_atom": -0.687, "structure_is_from": "the Materials Project"}, {"formula": "Ca4Rh7Bi6", "space_group": "Im-3m", "share_of_atoms": 0.283, "formation_energy_eV_per_atom": -0.555, "structure_is_from": "Alexandria"}, {"formula": "CaRh2", "space_group": "P6_3/mmc", "share_of_atoms": 0.1, "formation_energy_eV_per_atom": -0.448, "structure_is_by_analogy": true}, {"formula": "Rh", "share_of_atoms": 0.017}], "energy_above_that_mixture_meV_per_atom": 51}, "notes_on_the_results": {"notes": ["The formation energy is relative to fcc Ca, fcc Rh, α-rhombohedral B and rhombohedral Bi.", "No lower state came from starting with parallel or opposed spins. The first, coarse run had moments, which died in the relaxation."]}, "run_times": {"relaxation_and_ground_state": ["The learned potential PET-MAD, first guess at the structure, which DFT may not use (20 atoms): 10 s on 4 vCPUs (AMD EPYC).", "Our DFT code, r²SCAN single point, 6 runs (20 atoms): from 22 s (108 k-points, light settings) to 51 s (108 k-points, spin-polarised, light settings) on 4 vCPUs (Intel Xeon), summing to 3.6 min.", "Our DFT code, r²SCAN single point, 6 runs: from 10 s to 39 s (both of those: 20 atoms, 108 k-points, spin-polarised, light settings) on 16 vCPUs, summing to 2.1 min.", "Our DFT code, r²SCAN relaxation, 2 runs (20 atoms, 126 k-points, spin-polarised, 5 steps): 23 to 33 s each on 16 vCPUs (Intel Xeon).", "Our DFT code, r²SCAN single point with band energies (20 atoms, 144 k-points, bands at 108 k-points): 16 s on 16 vCPUs (Intel Xeon).", "Our DFT code, r²SCAN single point with density of states (20 atoms, 81 k-points, 648-point k-mesh for the density of states): 13 s on 16 vCPUs (Intel Xeon).", "Our DFT code, r²SCAN+SOC single point with density of states (20 atoms, 81 k-points, 648-point k-mesh for the density of states): 70 s on 16 vCPUs (Intel Xeon).", "Together these used 90 vCPU-minutes."]}}